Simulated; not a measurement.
{"formula": "VO(PO4)", "space_group": "P4/n", "property": "Seebeck coefficient against doping and temperature", "of": {"carriers": "electrons"}, "method": {"name": "Boltzmann equation at a constant relaxation time, on HSE06's bands with spin–orbit coupling, as our own script fitted them to its levels and r²SCAN's", "program": "The DFT code and BoltzTraP2 26.3.1", "known_error": "In our only tests with gaps over 1 eV in r²SCAN, on three oxides and TiCoSb, whose gaps reach 2.2 eV, it fell short of all 14 measured coefficients, typically by a third."}, "notes": ["BoltzTraP2 interpolated the bands from 162 k-points that symmetry leaves distinct, and misses further points near the edges by about 2 meV.", "Each mass is that of one parabolic band with as many electrons and the same conductivity or Seebeck coefficient.", "The values without an axis are for grains of all orientations side by side.", "While one sign of carrier conducts, the coefficient depends on how the relaxation time changes with energy, and not on its length. The second set of values has scattering in proportion to the density of states, which in doped crystals missed measurements by more, nearly always falling short, and sometimes had the wrong sign.", "Doping only moves the Fermi level in the static crystal's bands, which is crude at 10²¹ per cm³. Phonon drag and polarons are left out, and whether the crystal can be so doped or so heated isn't calculated.", "The remaining notes are on the crystal's structure and ground state.", "In our tests on thirteen oxides of pentavalent V, the gap in r²SCAN was from 13% narrower than the measured one to 30% wider, and more often wider."], "caution": "Some of these results are doubtful; see the notes after them.", "values": {"net_doping_per_cm3": [1e+18, 1e+19, 1e+20, 1e+21], "seebeck_coefficient_microvolt_per_K": {"300 K": [-757, -558, -362, -182], "600 K": [-837, -639, -440, -244], "900 K": [-860, -662, -464, -264]}, "seebeck_coefficient_with_scattering_by_density_of_states_microvolt_per_K": {"300 K": [-682, -484, -289, -114], "600 K": [-789, -590, -393, -204], "900 K": [-837, -638, -440, -245]}, "seebeck_coefficient_by_axis_microvolt_per_K": {"a": {"300 K": [-764, -566, -369, -189], "600 K": [-843, -644, -446, -250], "900 K": [-864, -666, -467, -268]}, "c": {"300 K": [-708, -510, -312, -120], "600 K": [-771, -572, -374, -176], "900 K": [-804, -605, -407, -207]}}, "conductivity_over_relaxation_time_1e18_per_ohm_m_s": {"300 K": [0.004, 0.04, 0.39, 3.7], "600 K": [0.0032, 0.032, 0.32, 3.0], "900 K": [0.0026, 0.026, 0.26, 2.5]}, "conductivity_over_relaxation_time_by_axis_1e18_per_ohm_m_s": {"a": {"300 K": [0.0052, 0.052, 0.52, 5.0], "600 K": [0.0044, 0.044, 0.44, 4.3], "900 K": [0.0036, 0.036, 0.36, 3.5]}, "c": {"300 K": [0.0015, 0.015, 0.15, 1.2], "600 K": [0.00075, 0.0075, 0.073, 0.63], "900 K": [0.00045, 0.0045, 0.045, 0.4]}}, "fermi_level_above_the_conduction_band_bottom_eV": {"300 K": [-0.16, -0.1, -0.04, 0.03], "600 K": [-0.38, -0.27, -0.15, -0.02], "900 K": [-0.63, -0.45, -0.27, -0.08]}, "conductivity_mass_in_electron_masses": {"300 K": [7.1, 7.1, 7.1, 7.5], "600 K": [8.9, 8.9, 8.9, 9.2], "900 K": [11, 11, 11, 11]}, "seebeck_mass_in_electron_masses": {"300 K": [7.7, 7.7, 7.7, 8.2], "600 K": [7.2, 7.1, 7.1, 7.0], "900 K": [5.7, 5.7, 5.7, 5.5]}, "highest_power_factor_over_relaxation_time_1e10_W_per_m_K2_s": {"300 K": 12, "600 K": 18, "900 K": 17}, "doping_at_that_power_factor_per_cm3": {"300 K": 1e+21, "600 K": 1e+21, "900 K": 1e+21}, "seebeck_coefficient_at_that_power_factor_microvolt_per_K": {"300 K": -182, "600 K": -244, "900 K": -264}, "gap_of_these_bands_eV": 3.65}, "structure": {"origin_choice": 2, "cell": {"a": 6.006, "c": 4.243}, "sites": [["V", "2c", 0.25, 0.25, 0.2957], ["P", "2a", 0.25, 0.75, 0], ["O", "2c", 0.25, 0.25, 0.667], ["O", "8g", 0.05, 0.6961, 0.7903]], "relaxed_in": "r²SCAN+rVV10", "starting_structure": "a calculated one from the Materials Project"}, "ground_state": {"method": "r²SCAN+rVV10", "program": "dft", "energy_above_hull_meV_per_atom": 0, "magnetic_order": "none"}, "notes_on_the_results": {"notes": ["The electrons are so heavy that they may hop rather than move in bands, which the calculation assumes.", "The bands are r²SCAN's, corrected by a fit to HSE06's own levels at 39 k-points. Near the edges the fit misses a point that is left out of it by about 2 meV, on average.", "The bands have a gap of 3.65 eV, against a gap of 2.34 eV in r²SCAN with spin–orbit coupling.", "Within 0.3 eV of their bottom, the conduction bands have minima at Z (one valley) and at M (one valley, 0.13 eV higher). Valleys with a barrier of under 15 meV between them count as one.", "The highest power factor is sought among the dopings of 10¹⁷ to 10²¹ per cm³ that give the coefficient the carriers' own sign, and leave the Fermi level within 0.5 eV of the gap. At 300, 600 and 900 K it is still rising at one of those limits."]}, "run_times": {"this_property": ["r²SCAN single point, 2 runs (14 atoms): 7 s (54 k-points) and 11 s (216 k-points) on 4 vCPUs (AMD EPYC).", "r²SCAN single point with band energies, 3 runs (14 atoms, 54 k-points): from 5 s (bands at 18 k-points) to 10 s (bands at 68 k-points) on 4 vCPUs (Intel Xeon), summing to 24 s.", "r²SCAN+SOC single point with band energies, 4 runs (14 atoms, 54 k-points): from 6 s (bands at 9 k-points) to 20 s (bands at 134 k-points) on 16 vCPUs (AMD EPYC), summing to 47 s.", "Gaussian-process model of a hybrid's correction to the bands, 3 runs: 1 to 2 s each on 4 vCPUs (AMD EPYC), summing to 4 s.", "HSE06+SOC single point with band energies, 2 runs (14 atoms, 36 k-points, light settings): 56 s (bands at 18 k-points) and 56 s (bands at 12 k-points) on 16 vCPUs (AMD EPYC).", "BoltzTraP2, band interpolation and Boltzmann transport (14 atoms, 12 bands, 162 irreducible k-points): 5 s on 4 vCPUs (AMD EPYC).", "BoltzTraP2, band interpolation and search for valleys (14 atoms, 12 bands, 162 irreducible k-points): 2 s on 4 vCPUs (AMD EPYC).", "Together these used 46 vCPU-minutes."]}}